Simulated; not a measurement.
{"formula": "Sr2ZnPtO6", "space_group": "C2/m", "property": "magnetic ordering temperature, exchange couplings and magnons", "method": {"name": "r²SCAN linear response, with a classical Monte Carlo", "program": "The DFT code and UppASD 6.0.2"}, "notes": ["These values belong to the calculated collinear order, which may well not be the real one, and another order would have others.", "The spins are turned slightly, with all the electrons free to relax, and the energy is mapped on E = −Σ J e·e over pairs of unit vectors, so a positive J favours parallel spins.", "The Curie–Weiss temperature is much rougher than an ordering temperature, and can have the wrong sign where couplings compete.", "A coupling's neighbours are the number of such pairs that an atom of its first site has, on average.", "An element's sites are numbered as they come in the structure.", "The values leave out spin–orbit coupling.", "The remaining notes are on the crystal's structure and ground state.", "Without a U, r²SCAN can turn an insulating oxide or halide with moments into a metal.", "The magnetic orders were compared without spin–orbit coupling, which is strong on Pt, and can change which is lowest.", "r²SCAN can give a metal moments that are too large, or that the real one lacks, and can choose the wrong order."], "caution": "Some of these results are doubtful; see the notes after them.", "structure": {"cell": {"a": 9.667, "b": 5.567, "c": 5.678, "beta": 125.69}, "sites": [["Sr", "4i", 0.2502, 0, 0.7473], ["Zn", "2a", 0, 0, 0], ["Pt", "2d", 0, 0.5, 0.5], ["O", "4i", 0.256, 0, 0.1929], ["O", "8j", 0.0338, 0.2547, 0.2919]], "relaxed_in": "r²SCAN", "starting_structure": "a calculated one from the Open Quantum Materials Database"}, "values": {"curie_temperature_K": 163, "mean_field_temperature_K": 223, "curie_weiss_temperature_K": 223, "model_keeps_the_order": true, "magnon_bandwidth_meV": 100, "spin_wave_stiffness_meV_Å2": 239, "exchange_stiffness_pJ_per_m": 1.5, "mean_spins_with_what_they_induce_μB": {"Pt": 2.0}, "chief_couplings": [{"pair": "Pt–Pt", "distance_Å": 5.57, "neighbours": 2, "J_meV": 9.1}, {"pair": "Pt–Pt", "distance_Å": 5.57, "neighbours": 4, "J_meV": 4.0}, {"pair": "Pt–Pt", "distance_Å": 5.6, "neighbours": 4, "J_meV": 6.3}, {"pair": "Pt–Pt", "distance_Å": 5.68, "neighbours": 2, "J_meV": 5.5}, {"pair": "Pt–Pt", "distance_Å": 7.85, "neighbours": 2, "J_meV": -1.7}, {"pair": "Pt–Pt", "distance_Å": 7.95, "neighbours": 4, "J_meV": -2.2}, {"pair": "Pt–Pt", "distance_Å": 9.66, "neighbours": 4, "J_meV": -0.49}, {"pair": "Pt–Pt", "distance_Å": 9.66, "neighbours": 6, "J_meV": 0.02}]}, "ground_state": {"method": "r²SCAN", "program": "dft", "energy_above_hull_meV_per_atom": 34, "magnetic_order": "ferromagnetic"}, "notes_on_the_results": {"notes": ["An oxide or a halide without a gap is often a false metal, whose couplings can be far from the real crystal's.", "In this calculation it is a metal. The moments on O2 (0.20 μB) and O1 (0.20 μB) count as induced, and not as spins. Induced moments are by Hirshfeld's partitioning.", "All of one atom's couplings add up to: Pt +57.6 meV. The model fades them out between 12 and 24 Å, and each sum is of the faded ones, though the chief couplings are given whole.", "In the model this order is stable against every small turn, so no spiral, canting or other order lies lower.", "The magnons are from linear spin-wave theory without anisotropy. Their stiffness is the geometric mean of three principal values that run from 200 to 270 meV Å². The higher magnons would be broadened by the electrons' spin flips.", "The response is on a k-mesh of 729 points, with a smearing of 0.1 eV.", "A metal's distant couplings converge slowly. In our test on 142 metals of up to 16 atoms, by the force theorem, a k-mesh 1.5 times as fine, with the couplings faded out by 36 Å, changed the mean-field temperature by a median 1%. It changed those stiffnesses and magnon speeds that we would give as values by a median 3%, and one in ten by over 14%, and it reversed the order's stability against small turns in 9 of the metals.", "The remaining notes are on the crystal's structure and ground state.", "The crystal's relaxation began in space group P-1 with 10 atoms in the primitive cell, and ended within 0.03 Å of the higher symmetry of space group C2/m.", "Spin–orbit coupling takes the ground state's density of states at the Fermi level from 0.37 to 0.26 per eV per atom.", "By the formula's charges, its Pt has four 5d electrons, and in an octahedron spin–orbit coupling usually leaves such an ion with no moment (J = 0). So the real crystal may well have no moments on Pt, and no order of them. In our tests K₂OsBr₆ and Ba₂YIrO₆ kept their moments even with the coupling, though both are really non-magnetic (Warzanowski et al., doi:10.1103/PhysRevB.108.125120, 2023; and Hammerath et al., arXiv:1707.06027, 2017)."]}, "run_times": {"this_property": ["r²SCAN single point (10 atoms, 5×5×5 k-mesh, spin-polarised, light settings): 20 s on 4 vCPUs (AMD EPYC).", "r²SCAN single point with exchange couplings (10 atoms, 9×9×9 k-mesh, spin-polarised): 11 min on 8 vCPUs (Intel Xeon).", "UppASD, classical Heisenberg Monte Carlo temperature scan with the model's ground state and spin waves (1 spin and 228 couplings per cell, supercells of some thousands of spins): 4.0 min on 2 vCPUs (AMD EPYC).", "Together these used 99 vCPU-minutes."]}}